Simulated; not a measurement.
{"formula": "La2Pt", "space_group": "Pnma", "property": "optical response and colour of a metal", "method": {"name": "r²SCAN", "program": "dft", "known_error": "In our tests on 21 metals, its reflectance near 633 nm missed the measured one by 4 percentage points in the median, but by 19 to 28 in copper, TiN and AuAl₂, and in an earlier test by 38 in VN."}, "notes": ["The spectrum is that of independent particles, without local fields or spin–orbit coupling. The free electrons' damping isn't calculated, but taken as 0.1 eV. The transitions between bands are smeared by 0.1 eV, and their lifetimes, which would smooth peaks and dips, are left out.", "A reflectance is a flat surface's at normal incidence, and the colour is that of its mirror reflection in daylight. They and ε are means over polarisations. The film is free-standing and has that mean ε, and the sunlight is AM1.5G. The sphere is far smaller than the wavelength, and a value for a range is a mean over photon energy. The dip is the lowest clear local minimum from 390 to 750 nm, and its place is only rough.", "r²SCAN misplaces the f levels of La, so the transitions from or to them are unreliable.", "The lowest plasmon is taken as the first energy at which ε₁ rises through zero with an ε₂ under 2, or under 5 if that zero is sharp. The strongest peak of energy loss can lie far higher. Over 8 eV ε₁ often grazes zero, so the plasmon can be many eV wide, and another zero could have counted. Its energy hasn't been tested against measurement."], "structure": {"cell": {"a": 7.406, "b": 5.092, "c": 9.209}, "sites": [["La", "4c", 0.0025, 0.25, 0.1648], ["La", "4c", 0.3562, 0.25, 0.903], ["Pt", "4c", 0.2583, 0.25, 0.5772]], "relaxed_in": "r²SCAN", "starting_structure": "a calculated one from the Open Quantum Materials Database"}, "values": {"unscreened_plasma_energy_of_free_electrons_eV": 2.87, "least_unscreened_plasma_energy_over_polarisations_eV": 2.33, "polarisation_of_plasmon_and_onset": "along a", "lowest_plasmon_eV": 10.91, "interband_onset_eV": null, "reflectance_percent": {"450 nm": 48, "550 nm": 60, "633 nm": 62, "650 nm": 62}, "permittivity_at_633_nm": {"ε1": -7.7, "ε2": 19}, "dip_in_reflectance": {"wavelength_nm": 390, "reflectance_percent": 32}, "interband_ε2": {"0.5 eV": 82, "0.75 eV": 55, "1 eV": 27, "1.25 eV": 26, "1.5 eV": 28, "2 eV": 18, "3 eV": 6.8, "5 eV": 9.3}, "plasmonic_quality_−ε1/ε2_at_633_nm": 0.41, "colour_CIELAB": {"L*": 81, "a*": -2, "b*": 11, "C*": 12}, "sunlight_absorbed_by_an_opaque_piece_percent": 41, "daylight_through_a_10_nm_film_percent": 30, "width_of_hyperbolic_range_eV": 0.0, "absorption_of_a_small_sphere_in_water_um2_per_um3": {"400 to 700 nm": 24, "700 to 1350 nm": 5.2}, "mean_interband_ε2_from_800_to_2500_nm": 40}, "ground_state": {"method": "r²SCAN", "program": "dft", "energy_above_hull_meV_per_atom": 16, "magnetic_order": "none"}, "notes_on_the_results": {"notes": ["The free electrons' plasma energy is 2.87 eV (3.4 along a, 2.8 along b and 2.3 along c). The plasmon is given for light polarised along a, where the crystal conducts best. That polarisation's ε₁ first rises through zero at 3.02 eV, but with an ε₂ of 6.3 that is too damped to count as a plasmon. The lowest zero that is sharp, or has little loss, is the plasmon at 10.91 eV.", "Up to 8 eV, the mean ε₂ of the transitions between bands has a local peak of 10 at 4.6 eV. For light polarised along a, the ε₂ of the transitions between bands is already over 1 at 0.3 eV, the lowest energy that is looked at, so no onset is given. A clear window, in which it stays under 1 just above the plasmon, is looked for only where the plasmon lies under 5 eV.", "At 633 nm, by axis, ε is −13 + 18i along a, −5.7 + 20i along b and −4.6 + 19i along c. Depending on the polarisation, it reflects 69% along a, 60% along b and 58% along c, a contrast of 11 points.", "Between 0.5 and 5 eV, a small sphere of it in water absorbs with its most prominent peak at 2.92 eV, where its cross-section for each volume is 40 μm² per μm³ and ε is −0.93 + 6.3i for the polarisation that absorbs most. By 5 eV that cross-section has risen further, to 57. The sphere's plasmon needs ε₁ near −3.5 and a small ε₂.", "From 1.13 eV to 1.62 eV, ε₁ is negative for one polarisation and positive for another, and that is the widest of several such stretches. But to count as hyperbolic it has to be larger in size than ε₂ in both, and no such range is 0.05 eV wide. Within that stretch it comes nearest at 1.44 eV, where ε is −6.3 + 31i along a, 5.2 + 26i along b and −3.9 + 29i along c."]}, "run_times": {"this_property": ["r²SCAN single point with independent-particle optics (12 atoms, 168 k-points, 84-point k-mesh for the optics, 294 bands, k·p interpolation between the k-points): 4.6 min on 4 vCPUs (AMD EPYC)."]}}